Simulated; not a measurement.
{"formula": "AlPSe", "space_group": "P2_1/m", "property": "Bader charges", "method": {"name": "r²SCAN+rVV10, with Bader's analysis of the density", "program": "our DFT code", "known_error": "In our tests on over 100 crystals, our DFT code's and VASP's mean charges of an element differed by 0.01 e in the median, and by about 0.3 e at most, in perchlorates, where our DFT code's match a calculation with all the electrons."}, "notes": ["A Bader charge is not an oxidation state: in a salt it's usually smaller, and in an alloy it also counts how the atoms share the space.", "Our own script averages the atoms' charges, and gives any maximum of the density on a bond between two like atoms of a non-metal or metalloid to those atoms."], "caution": "The crystal's structure or ground state is in some doubt; see the notes after the results.", "values": {"mean_charges_e": {"Al": 2.19, "P": -0.68, "Se": -1.5}, "mean_basin_volumes_Å3": {"Al": 6.2, "P": 30.7, "Se": 37.1}}, "structure": {"cell": {"a": 6.289, "b": 3.584, "c": 6.947, "beta": 106.85}, "sites": [["Al", "2e", 0.1043, 0.25, 0.3665], ["P", "2e", 0.125, 0.25, 0.0374], ["Se", "2e", 0.7285, 0.25, 0.409]], "relaxed_in": "r²SCAN+rVV10", "starting_structure": "a calculated one from the Alexandria database"}, "ground_state": {"method": "r²SCAN+rVV10", "program": "our DFT code", "energy_above_hull_meV_per_atom": 139, "magnetic_order": "none"}, "notes_on_the_results": {"notes": ["The remaining notes are on the crystal's structure and ground state.", "At its size, the gap in r²SCAN+rVV10 is typically 20 to 40% too narrow, by our tests, and can be under half the real one."]}, "run_times": {"this_property": ["Our DFT code, r²SCAN+rVV10 single point with Bader charges (6 atoms, 270 k-points): 18 s on 4 vCPUs (Intel Xeon)."]}}